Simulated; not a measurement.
{"formula": "SmOs2", "space_group": "P6_3/mmc", "property": "plasma frequency and Fermi velocity", "method": {"name": "r²SCAN", "program": "Our DFT code and BoltzTraP2 26.3.1", "known_error": "In our tests on 28 metals, its plasma frequencies missed the measured ones by 13% in the median and were mostly too high, most of all in the magnets Fe and FeSn, at 1.7 and 2.6 times the measured."}, "notes": ["BoltzTraP2 interpolated the bands from 100 irreducible k-points. The sums over the Fermi surface are at 300 K, without spin–orbit coupling. The plasma frequency is Drude's, unscreened. All electrons are taken to have one mean free path λ, which isn't calculated. Correlations that make electrons heavier are left out.", "The remaining notes are on the crystal's structure and ground state.", "Sm is calculated as trivalent, with its 4f electrons held in the core, so their moment and levels are left out. Its PAW file is pslibrary's, regenerated with an added f projector that was set by agreement with VASP.", "The ground state's values with spin–orbit coupling are our DFT code's without it, plus the changes that VASP finds in r²SCAN, since our DFT code can't add it with our PAW files that hold 4f electrons in the core."], "caution": "The crystal's structure or ground state is in some doubt; see the notes after the results.", "values": {"plasma_frequency_eV": 3.96, "rms_fermi_velocity_1e5_m_per_s": 3.3, "resistivity_times_mean_free_path_1e-16_ohm_m2": 11.1, "lowest_plasma_frequency_eV": 3.88, "highest_plasma_frequency_eV": 4.1, "resistivity_times_mean_free_path_along_best_axis_1e-16_ohm_m2": 9.79, "resistivity_times_mean_free_path_along_worst_axis_1e-16_ohm_m2": 11.9}, "structure": {"cell": {"a": 5.298, "c": 9.058}, "sites": [["Sm", "4f", "1/3", "2/3", 0.065], ["Os", "2a", 0, 0, 0], ["Os", "6h", 0.83, 0.66, 0.25]], "relaxed_in": "r²SCAN", "starting_structure": "a calculated one from the Materials Project"}, "ground_state": {"method": "r²SCAN", "program": "our DFT code", "energy_above_hull_meV_per_atom": 0, "magnetic_order_without_4f_moments": "none"}, "notes_on_the_results": {"notes": ["The plasma frequency is 3.88 eV in the ab plane and 4.10 along c, with a root mean square of 3.96. On their own k-mesh, these sums have 1.01 states per eV and atom at the Fermi level.", "The resistivity times λ is 11.9 × 10⁻¹⁶ Ω m² in the ab plane and 9.79 along c, with a harmonic mean of 11.1.", "The remaining notes are on the crystal's structure and ground state.", "Learned potentials relaxed some other structures of this formula and put them higher, and DFT didn't calculate them, so one may still be lower."]}, "run_times": {"this_property": ["Our DFT code, r²SCAN single point with band energies (12 atoms, 320 k-points, bands at 36 k-points): 18 s on 4 vCPUs (AMD EPYC).", "Our DFT code, r²SCAN single point with band energies, 2 runs (12 atoms, 320 k-points): 13 s (bands at 100 k-points) and 20 s (bands at 320 k-points) on 16 vCPUs (AMD EPYC).", "BoltzTraP2, band interpolation and Boltzmann transport, 2 runs (12 atoms, 15 bands): 4 s (36 irreducible k-points) and 4 s (100 irreducible k-points) on 4 vCPUs (AMD EPYC).", "Together these used 11 vCPU-minutes."]}}